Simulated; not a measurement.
{"formula": "La4Ni3Ge", "space_group": "Pmm2", "property": "electric field gradients and quadrupole couplings", "method": {"name": "r²SCAN", "program": "our DFT code", "known_error": "In our tests on 74 crystals, 83 quadrupole couplings of various elements lay typically 10% from the measured ones, and within 25% four times in five, though small ones can be far off."}, "notes": ["The gradients are for atoms at rest. Vzz is the tensor's principal value of largest size. A coupling is the size of eQVzz/h, for the isotope's tabulated quadrupole moment Q (Stone, IAEA, INDC(NDS)-0833, 2021). A site's number counts its element's sites in the structure's order."], "caution": "Some of these results are doubtful; see the notes after them.", "structure": {"cell": {"a": 4.366, "b": 4.411, "c": 9.816}, "sites": [["La", "1a", 0, 0, 0], ["La", "1b", 0, 0.5, 0.3107], ["La", "1c", 0.5, 0, 0.4888], ["La", "1d", 0.5, 0.5, 0.7725], ["Ni", "1a", 0, 0, 0.6884], ["Ni", "1b", 0, 0.5, 0.5876], ["Ni", "1c", 0.5, 0, 0.2062], ["Ge", "1d", 0.5, 0.5, 0.09]], "relaxed_in": "r²SCAN", "starting_structure": "a calculated one from the Alexandria database"}, "values": {"sites": {"La1": {"Vzz_1e21_V_per_m2": 10.6, "asymmetry": 0.12, "Vzz_axis": "along c (towards a neighbouring Ni)", "isotope": "139La", "quadrupole_coupling_size_MHz": 52.9, "highest_NQR_line_MHz": 11.3}, "La2": {"Vzz_1e21_V_per_m2": -5.39, "asymmetry": 0.47, "Vzz_axis": "along a", "isotope": "139La", "quadrupole_coupling_size_MHz": 26.9, "highest_NQR_line_MHz": 5.62}, "La3": {"Vzz_1e21_V_per_m2": -9.17, "asymmetry": 0.59, "Vzz_axis": "along a", "isotope": "139La", "quadrupole_coupling_size_MHz": 45.7, "highest_NQR_line_MHz": 9.43}, "La4": {"Vzz_1e21_V_per_m2": -1.68, "asymmetry": 0.11, "Vzz_axis": "along a", "isotope": "139La", "quadrupole_coupling_size_MHz": 8.39, "highest_NQR_line_MHz": 1.79}, "Ni1": {"Vzz_1e21_V_per_m2": -4.56, "asymmetry": 0.21, "isotope": "61Ni", "quadrupole_coupling_size_MHz": 17.9, "highest_NQR_line_MHz": 8.99}, "Ni2": {"Vzz_1e21_V_per_m2": -7.11, "asymmetry": 0.69, "isotope": "61Ni", "quadrupole_coupling_size_MHz": 27.8, "highest_NQR_line_MHz": 15.0}, "Ni3": {"Vzz_1e21_V_per_m2": 4.75, "asymmetry": 0.92, "isotope": "61Ni", "quadrupole_coupling_size_MHz": 18.6, "highest_NQR_line_MHz": 10.5}, "Ge": {"Vzz_1e21_V_per_m2": -2.41, "asymmetry": 0.89, "isotope": "73Ge", "quadrupole_coupling_size_MHz": 11.4, "highest_NQR_line_MHz": 1.77}}}, "ground_state": {"method": "r²SCAN", "program": "our DFT code", "energy_above_hull_meV_per_atom": 43, "magnetic_order": "none"}, "notes_on_the_results": {"notes": ["The gradient at Ni1, Ni2 and Ni3 is less sure than the known error says. In our repeats of gradients over 0.3 × 10²¹ V/m² that passed our other checks, our DFT code's and VASP's sizes differed by over a quarter at 17 of 48 sites of Ni and 12 of 44 of Ir, against 4% of all others.", "At Ni1, Ni2, Ni3 and Ge, a coarser mesh of k-points may change the gradient by up to a quarter, or by 0.04 × 10²¹ V/m² where it is small.", "Where the asymmetry is near 1, Vzz's sign and axis say little."]}, "run_times": {"this_property": ["Our DFT code, r²SCAN single point with electric field gradients, 2 runs (8 atoms): 29 s (968 k-points) and 65 s (2,028 k-points) on 16 vCPUs (AMD EPYC)."]}}